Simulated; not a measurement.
{"formula": "Y3GaSn2", "space_group": "Pnma", "property": "electric field gradients and quadrupole couplings", "method": {"name": "r²SCAN", "program": "dft", "known_error": "In our tests on 74 crystals, none a known magnet or with a U, 83 quadrupole couplings lay typically 10% from the measured ones, but small ones can be far off, and in four salts with nearly degenerate d orbitals Fe's Mössbauer splittings were mostly 1.6 to 3 times too large."}, "notes": ["The gradients are for atoms at rest. Vzz is the tensor's principal value of largest size. A coupling is the size of eQVzz/h, for the isotope's tabulated quadrupole moment Q (Stone, IAEA, INDC(NDS)-0833, 2021). A site's number counts its element's sites in the structure's order.", "Spin–orbit coupling is left out, which can move the gradients at and beside Sn. In our tests it moved some heavy elements' by next to nothing, and Bi's in Bi₂Se₃ by over half.", "The gradients are those of the magnetic state, whose order, uneven filling of the orbitals or slight distortion can give a site a gradient or an asymmetry that the structure's symmetry forbids. Where it makes a site's atoms differ, the largest is given. An NQR line leaves out the hyperfine field of that order, which would split it."], "caution": "Some of these results are doubtful; see the notes after them.", "structure": {"cell": {"a": 12.182, "b": 4.37, "c": 11.952}, "sites": [["Y", "4c", 0.0535, 0.25, 0.1222], ["Y", "4c", 0.2196, 0.25, 0.7929], ["Y", "4c", 0.3782, 0.25, 0.055], ["Ga", "4c", 0.1316, 0.25, 0.3666], ["Sn", "4c", 0.3127, 0.25, 0.5016], ["Sn", "4c", 0.4922, 0.25, 0.8089]], "relaxed_in": "r²SCAN", "starting_structure": "a calculated one from the Alexandria database"}, "values": {"sites": {"Y1": {"Vzz_1e21_V_per_m2": -0.55, "asymmetry": 0.18}, "Y2": {"Vzz_1e21_V_per_m2": 3.94, "asymmetry": 0.35}, "Y3": {"Vzz_1e21_V_per_m2": -1.67, "asymmetry": 0.97}, "Ga": {"Vzz_1e21_V_per_m2": -6.32, "asymmetry": 0.41, "Vzz_axis": "at 81° to its shortest bond (to Sn)", "isotope": "69Ga", "quadrupole_coupling_size_MHz": 26.1, "highest_NQR_line_MHz": 13.4}, "Sn1": {"Vzz_1e21_V_per_m2": 11.4, "asymmetry": 0.81}, "Sn2": {"Vzz_1e21_V_per_m2": -10.6, "asymmetry": 0.58}}}, "ground_state": {"method": "r²SCAN", "program": "dft", "energy_above_hull_meV_per_atom": 90, "magnetic_order": "ferromagnetic", "kind_of_order_is_decided_in_this_method": false}, "notes_on_the_results": {"notes": ["By Löwdin's projections, Ga's p orbital along the axis of Vzz holds 1.01 electrons, and the two across it 0.75 each on average. These counts move charge from anions to cations, so they compare only between sites with like neighbours, and to about 0.03 electron. In our tests such counts followed large changes of a gradient, but not always those of about 10%.", "At Y1, Y2, Y3, Sn1 and Sn2, a coarser mesh of k-points may change the gradient by up to a quarter, or by 0.04 × 10²¹ V/m² where it is small.", "Where the asymmetry is near 1, Vzz's sign and axis say little.", "The remaining notes are on the crystal's structure and ground state.", "DFT often gives a metal weak moments that the real one lacks, so this one's may not be real."]}, "run_times": {"this_property": ["r²SCAN single point with electric field gradients, 2 runs (24 atoms, spin-polarised): 59 s (144 k-points) and 4.8 min (320 k-points) on 16 vCPUs.", "r²SCAN single point (24 atoms, 144 k-points, spin-polarised): 80 s on 16 vCPUs (AMD EPYC).", "Together these used 1.9 vCPU-hours."]}}